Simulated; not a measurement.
{"formula": "KSi2P3", "space_group": "C2/c", "property": "the gap in a hybrid whose share of exact exchange follows the crystal's screening", "method": {"name": "a dielectric-dependent hybrid, starting from the crystal as relaxed in r²SCAN", "program": "dft", "run_in": "DD-r²SCANH", "in_general": "DD-r²SCANH is r²SCAN with a share 1/ε∞ of exact exchange at every range. Elements beyond Ni bring spin–orbit coupling, except beside some lanthanides. Zero-point motion, narrowing wide gaps by up to 1 eV, is omitted. Allowing for both, over 39 solids (Riemelmoser et al., 2026, Nat. Commun. 17, 8323) its mean error was 0.1 eV for gaps under 4.5 eV and 0.4 above. HSE06 rivals it only below 2 eV. The DFT code gives the permittivity and the levels, and our own scripts find the band edges among them.", "caveats": ["This hybrid has no fitted number, but its authors chose r²SCAN as its base by agreement with measured band gaps, and this crystal may have been among those compared."]}, "notes": ["The DFT code calculated the crystal as relaxed in r²SCAN, with no atom moved, in the dielectric-dependent hybrid DD-r²SCANH, which here is r²SCAN with 14.1% exact exchange at every range."], "values": {"band_gap_by_DD-r²SCANH_in_eV": 1.94, "excess_of_the_least_direct_gap_over_the_band_gap_by_DD-r²SCANH_in_eV": 0.09, "electronic_permittivity_by_r²SCAN": 7.07}, "structure": {"cell": {"a": 10.17, "b": 10.169, "c": 21.15, "beta": 96.91}, "sites": [["K", "8f", 0.0791, 0.1877, 0.0678], ["K", "8f", 0.1703, 0.4371, 0.432], ["Si", "4e", 0, 0.0605, 0.25], ["Si", "4e", 0, 0.5643, 0.25], ["Si", "8f", 0.0311, 0.1876, 0.874], ["Si", "8f", 0.2191, 0.4376, 0.6265], ["Si", "8f", 0.2481, 0.1876, 0.75], ["P", "8f", 0.0786, 0.3129, 0.5637], ["P", "8f", 0.1019, 0.4306, 0.185], ["P", "8f", 0.1155, 0.0554, 0.6838], ["P", "8f", 0.1345, 0.1942, 0.3151], ["P", "8f", 0.1487, 0.3197, 0.8162], ["P", "8f", 0.1719, 0.0624, 0.9364]], "relaxed_in": "r²SCAN", "starting_structure": "a measured one from the Crystallography Open Database"}, "notes_on_the_results": {"notes": ["That share is the inverse of the electronic permittivity, which by perturbation theory in r²SCAN is 7.07, the mean of the principal values 6.00, 7.60 and 7.61.", "Band gap in DD-r²SCANH, without spin–orbit coupling: 1.94 eV, indirect, from a point near k = (0.27, 0.27, 0) to Γ. At their nearest, the two edges' k-points lie 0.23 Å⁻¹ apart. The least direct gap is 2.03 eV, at Γ. Here k is in the reciprocal axes of the conventional cell."]}, "run_times": {"this_calculation": ["r²SCAN DFPT permittivity and Born charges with their ground state (48 atoms, 24 k-points, further k-points of its own for the field's response): 2.4 min on 16 vCPUs (AMD EPYC).", "r²SCAN-based global hybrid single point with band energies (48 atoms, 9 k-points, bands at 6 k-points): 5.5 min on 32 vCPUs (AMD EPYC).", "Together these used 3.6 vCPU-hours."]}}